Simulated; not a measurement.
{"formula": "FePt3", "space_group": "Pm-3m", "property": "relaxed structure and ground state", "method": {"name": "BEEF-vdW", "program": "VASP 6.6.1", "in_general": "The crystal is relaxed with density functional theory in VASP, a plane-wave PAW code, using BEEF-vdW, a nonlocal van der Waals functional that was trained on molecules, solids and surfaces, with spin. DFT starts from a learned potential's guess (PET-MAD or PET-OMat) where that lies near the starting structure, and from the starting structure too where the guess goes far. A few collinear magnetic orders are tried wherever a moment survives, and the relaxation keeps the starting symmetry unless such an order lowers it. All this is at 0 K, for perfectly ordered crystals, without zero-point energy, spin–orbit coupling or a Hubbard U. VASP gives the energies, forces and stresses, and our own optimiser moves the atoms and the cell, with the stress corrected for the finite cutoff."}, "caution": "Some of these results are doubtful; see the notes after them.", "values": {"volume_Å3_per_atom": 15.21, "density_g_per_cm3": 17.49, "formation_energy_eV_per_atom": -0.213, "band_gap_eV": 0.0, "magnetic_order": "antiferromagnetic", "net_spin_moment_μB_per_formula_unit": 0.0, "largest_atomic_spin_moment_μB": 3.41}, "structure": {"cell": {"a": 3.933}, "sites": [["Fe", "1a", 0, 0, 0], ["Pt", "3c", 0, 0.5, 0.5]], "relaxed_in": "BEEF-vdW", "starting_structure": "a measured one from the Crystallography Open Database", "before_relaxation": {"space_group": "Pm-3m", "cell": {"a": 3.864}, "sites": [["Fe", "1a", 0, 0, 0], ["Pt", "3c", 0, 0.5, 0.5]]}}, "measured": ["Measured at an unlisted temperature: a = 3.864 Å (The Canadian Mineralogist 13, 117, 1975; COD 9013737). The relaxed volume is 5.5% larger."], "notes_on_the_results": {"notes": ["Relaxed FePt₃: space group Pm-3m, 4 atoms in the primitive cell, 15.21 Å³ per atom, 17.49 g/cm³", "Neighbours: Fe has 12 Pt at 2.78 Å [cuboctahedron]. Pt has 4 Fe at 2.78 Å and 8 Pt at 2.78 Å [cuboctahedron]. The shortest Fe–Fe distance is 3.93 Å.", "Formation energy: −0.213 eV per atom, from ferromagnetic bcc Fe (space group Im-3m) and fcc Pt (space group Fm-3m, ferromagnetic in BEEF-vdW, unlike the real metal).", "Magnetism: antiferromagnetic, with no net moment. Spins are opposed in 1/3 of the Fe–Fe pairs at 3.93 Å and in 2/3 at 5.56 Å. The spins form alternating (100) layers, 3.9 Å apart. The moments within atomic spheres, whose radii are about 0.4 of each atom's shortest bond and so grow with it, are Fe ±3.41; Pt ±0.17 and 0.00 μB.", "This is the lowest state found from seven collinear starts. On the structure relaxed from parallel spins, rougher runs with fewer k-points give the states these energies in meV per Fe, by the share of Fe–Fe pairs that are opposed: 2/3 at 3.94 Å, −36; this order (1/3 at 3.94 Å), −36; parallel, 0; all at 3.94 Å, +44. With each relaxed and with the full k-points, this state lies 32 meV per Fe below parallel spins. The order that is lowest in the list has no final run to set against this one, so the pattern of the opposed spins is in doubt. The list leaves out the state without moments, which lies at +1441.", "This order strains the crystal by up to 1.0%, which is averaged out in the structure above.", "Band gap (BEEF-vdW): none, so it is a metal. The density of states at the Fermi level, averaged over about 0.1 eV, is 0.92 per eV per atom."], "on_the_method": {"caveats": ["The order that is lowest in the list has no final run to set against this one, so the pattern of the opposed spins is in doubt."]}}, "run_times": {"this_calculation": ["VASP, BEEF-vdW single point, 12 runs: from 22 s (4 atoms, 500 k-points, light settings) to 18 min (8 atoms, 384 k-points, spin-polarised) on 16 vCPUs, summing to 40 min.", "VASP, BEEF-vdW single point (16 atoms, 128 k-points, spin-polarised, light settings): 18 min on 32 vCPUs (AMD EPYC).", "The learned potential PET-OMat, finite-difference Hessian to precondition DFT's relaxation, 3 runs: from 11 s (4 atoms) to 15 s (8 atoms) on 4 vCPUs (AMD EPYC), summing to 37 s.", "VASP, BEEF-vdW relaxation, 3 runs (spin-polarised): from 2.9 min (4 atoms, 500 k-points, 3 steps) to 28 min (8 atoms, 192 k-points, 4 steps) on 16 vCPUs (AMD EPYC), summing to 58 min.", "VASP, BEEF-vdW single point with band energies (8 atoms, 384 k-points, bands at 121 k-points, spin-polarised): 4.3 min on 16 vCPUs (Intel Xeon).", "Together these used 37 vCPU-hours."]}}